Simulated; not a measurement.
{"formula": "MgTa2O6", "space_group": "P4_2/mnm", "property": "core-level binding energy in X-ray photoemission", "of": {"line": "Ta 4f7/2"}, "method": {"name": "HSE06 without the valence electrons' spin–orbit coupling, with a core electron taken out of one atom in a supercell of 72 atoms, and the valence electrons relaxed (ΔSCF)", "program": "dft", "known_error": "In our tests without moments, this calculation in HSE06 put 15 measured lines of elements past Ti too low by 0.4 to 2.8 eV, so only differences between one element's crystals should be set against measurements."}, "notes": ["The hole leaves the supercell charged. The DFT code adds 0.47 eV for its periodic images, with the electrons' permittivity of 4.5 to 5.0 that it gives in r²SCAN.", "Counted from the valence band's top, an energy tells as much of that top as of the atom's charge, and a spectrum that is counted from the Fermi level would lie higher.", "By the DFT code's own estimate, its PAW data for the atom with the hole could move these energies by up to 0.25 eV.", "The energies are the calculation's own, with no measured line to set their scale. In the supercell, the DFT code's search for a lower state of the electrons was off. Satellites, vibrations and surfaces are left out.", "The remaining notes are on the crystal's structure and ground state.", "A real form can lie above another if it is made at high pressure or temperature. DFT can also misrank two forms, as r²SCAN puts rutile above anatase, and hcp Co above bcc.", "In a wide-gap oxide of Ti, V, Nb, Ta, Mo or W, the gap in r²SCAN is typically 0 to 15% below the measured edge of absorption, by our tests."], "structure": {"cell": {"a": 4.724, "c": 9.191}, "sites": [["Mg", "2a", 0, 0, 0], ["Ta", "4e", 0, 0, 0.3322], ["O", "4f", 0.3106, 0.3106, 0], ["O", "8j", 0.2977, 0.2977, 0.3244]], "relaxed_in": "r²SCAN", "starting_structure": "a measured one from the Crystallography Open Database"}, "values": {"binding_energy_from_the_valence_band_top_eV": 23.19, "counted_from": "the valence band's top"}, "ground_state": {"method": "r²SCAN", "program": "dft", "energy_above_hull_meV_per_atom": 6, "magnetic_order": "none"}, "notes_on_the_results": {"notes": ["The same calculation in plain r²SCAN gives 24.28 eV. Part of that difference is the core's own, and alike in all of the element's crystals.", "The remaining notes are on the crystal's structure and ground state.", "The crystal lies 6 meV per atom above another structure of this formula, one built by analogy with a form of CdTa₂O₆, in space group Pbcn."]}, "run_times": {"this_property": ["HSE06 single point (18 atoms, 36 k-points): 26 s on 16 vCPUs (AMD EPYC).", "r²SCAN DFPT permittivity and Born charges with their ground state (18 atoms, 75 k-points, 144-point k-mesh for the field's response in a reduced basis): 88 s on 16 vCPUs (AMD EPYC).", "pydefect, image-charge correction: 1 s on 4 vCPUs (Intel Xeon).", "HSE06 ΔSCF core-level binding energy from a ground state and a spin-polarised core-hole run (72 atoms, 9 k-points): 13 min on 16 vCPUs (AMD EPYC).", "r²SCAN single point (18 atoms, 36 k-points): 3 s on 4 vCPUs (AMD EPYC).", "r²SCAN ΔSCF core-level binding energy from a ground state and a spin-polarised core-hole run (72 atoms, 9 k-points): 39 s on 16 vCPUs (AMD EPYC).", "Together these used 4.2 vCPU-hours."]}}